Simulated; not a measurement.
{"formula": "ScMoF6", "space_group": "Fm-3m", "property": "magnetic ordering temperature, exchange couplings and magnons", "method": {"name": "r²SCAN+U (U = 2.7 eV on Mo) fit to collinear orders' energies, with a classical Monte Carlo", "program": "The DFT code and UppASD 6.0.2", "known_error": "On oxides and fluorides with a U it was mostly too low, and came within a quarter of the measured ordering temperature for 7 of 9 in our first test but only 1 of 11 in a second, where it gave 0.1 to 2 times the measured one, and it was far too high for a ferromagnetic iodide."}, "notes": ["These values belong to the calculated collinear order, which may well not be the real one, and another order would have others.", "The couplings are from the energies of collinear orders, with the relaxed crystal held. 10 runs were made, in cells of up to 32 atoms. The k-meshes have 16 to 36 points.", "The model leaves out anisotropy, which can hold a collinear order against a small gain.", "The Curie–Weiss temperature is much rougher than an ordering temperature, and can have the wrong sign where couplings compete.", "A coupling's neighbours are the number of such pairs that an atom of its first site has, on average.", "With the same couplings, quantum spins S would have mean-field and Curie–Weiss temperatures (S + 1)/S times as large as these classical ones.", "With a U the couplings and magnons may still be too strong. Classical spins order too low, which can hide that in the temperature.", "The remaining notes are on the crystal's structure and ground state.", "The gap in r²SCAN+U may be too narrow, but a U on Mo or W can also open a gap in a crystal that is really a metal.", "r²SCAN+U can choose the wrong magnetic order, or give one to a crystal that really has none."], "caution": "Some of these results are doubtful; see the notes after them.", "structure": {"cell": {"a": 8.139}, "sites": [["Sc", "4a", 0, 0, 0], ["Mo", "4b", 0.5, 0.5, 0.5], ["F", "24e", 0.2471, 0, 0]], "relaxed_in": "r²SCAN+U (U = 2.7 eV on Mo)", "starting_structure": "a calculated one, made by putting other elements into a structure from the Materials Project or the Crystallography Open Database and relaxing it with the learned potential PET-OMat"}, "values": {"neel_temperature_K": null, "mean_field_temperature_K": null, "curie_weiss_temperature_K": -15, "model_keeps_the_order": false, "magnon_bandwidth_meV": null, "mean_spins_with_what_they_induce_μB": {"Mo": 3.0}, "chief_couplings": [{"pair": "Mo–Mo", "distance_Å": 5.76, "neighbours": 12, "spins": "67% opposed", "J_meV": -0.3}, {"pair": "Mo–Mo", "distance_Å": 8.14, "neighbours": 6, "spins": "parallel", "J_meV": -0.04}]}, "ground_state": {"method": "r²SCAN+U", "program": "dft", "energy_above_hull_meV_per_atom": 6, "magnetic_order": "antiferromagnetic"}, "notes_on_the_results": {"notes": ["They are fitted to E = −Σ J e·e over pairs of unit vectors, so a positive J favours parallel spins. There are 2 couplings, out to 8.1 Å, which take in those of longer bonds. The fit misses the energies by 0.00 meV per spin, where those energies span 2.5 meV per spin. One of the orders lies 0.08 meV per spin below the calculated order.", "All of one atom's couplings add up to: Mo +0.96 meV. In such a sum each counts as positive where it favours this order. In the model, parallel spins lie 2.4 meV per spin above this order, with the structure held.", "Cooled in UppASD, the model ends in another collinear order, 0.08 meV per spin below this order. That gain is 14.8% of the cooled state's energy. In that state the Mo–Mo pairs at 5.76 Å that are opposed in this order have a mean cosine of −0.50, and the Mo–Mo pairs at 5.76 Å that are parallel in this order have a mean cosine of 0.00.", "In a classical Monte Carlo (UppASD) the cooled state orders at 1.6 K, against 4.3 K in mean field. Since that state isn't the collinear order that was calculated, neither of its temperatures is given as a value."]}, "run_times": {"this_property": ["r²SCAN+U single point, 8 runs (spin-polarised): from 11 s (16 atoms, 32 k-points) to 43 s (32 atoms, 16 k-points) on 4 vCPUs (AMD EPYC), summing to 2.6 min.", "r²SCAN+U single point, 2 runs (32 atoms, 16 k-points, spin-polarised): 8 to 11 s each on 16 vCPUs (AMD EPYC).", "UppASD, classical Heisenberg Monte Carlo temperature scan with the model's ground state (2 spins and 18 couplings per cell, supercells of some thousands of spins): 18 s on 16 vCPUs (Intel Xeon).", "Together these used 20 vCPU-minutes."]}}